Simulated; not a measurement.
{"series": "the step X• + NH₃ → X–NH₂ + H (X is the site's own atom), at the dangling bonds in a stack of Si₄O₅N₂ on Si(001)", "what_changes": "the site", "about": "These values are gathered from the members' own records, and the series may have further members that aren't given here. A pair of members is compared in the methods that have both. The methods disagree on it if two put it in opposite orders, each by more than any stated margin, and it's otherwise too close to tell if one is within that margin. Signs are counted likewise. A percentage is null where the mean size is within the margin. Agreement between methods doesn't show that they're right.", "quantities": [{"quantity": "the reverse barrier, in eV", "methods_and_checks": ["Plane-wave PAW DFT, with waves that fade out about a cutoff of 510 eV and end at 561, the one k-point (¼, ¼, ¼) and 0.01 eV of Gaussian smearing. A learned potential proposed each route, and r²SCAN and HSE06 each relaxed its ends and its elastic band, unless a member's note says otherwise. The other hybrids are single points on HSE06's path, and the other functionals on r²SCAN's. Each member has its own lowest route, so the partner atoms can differ, as well as what the series changes. A route has a start and an end. Each is this route's own local minimum, with the reactants or the products side by side, and their lowest form can lie well under it. A site alone was relaxed once from the clean stack's structure, with no search for lower forms. Against 10 measured activation energies of H₂'s reaction with dangling bonds and of the H's loss, with zero-point terms, HSE06 was 0.35 eV off on average (16% of their size). That missed our marks, but beat predicting no change between like cases. The others' mean misses were: HISS 0.36 eV (17%), r²SCAN 0.39 eV (18%). At the Si and Ge of a channel, its barriers counted from H₂ in the gas were on average 0.33 eV too low (21%), and its energies to free an H atom 0.48 eV too high (18%). Some of the measured barriers count from H₂ dissolved in the oxide, which could move that first error by 0.1 eV (6%) either way. Those are all in Si, SiGe, SiC or SiO₂, and no other material's, passivant's or step's energy was checked."], "members": [{"member": "a dangling bond on Si, backed by two N and one O, at H148, 4.1 Å into the amorphous Si₄O₅N₂ from interface 1, Si(001) under Si₄O₅N₂", "note": "In HSE06 and r²SCAN the step between the relaxed ends differs from its name, as Si147–N237 is bonded at both ends.", "HSE06": 0.18, "HISS": 0.29, "LC-ωPBE": 0.26, "r²SCAN": 0.14, "r²SCAN+rVV10": 0.15, "RPBE": 0.06}, {"member": "a dangling bond on Si, backed by two N and one O, at H150, 1.9 Å into the amorphous Si₄O₅N₂ from interface 1, Si(001) under Si₄O₅N₂", "note": "In HSE06 and r²SCAN the step between the relaxed ends differs from its name, as Si149–N237 is bonded at both ends. In HSE06 and r²SCAN the H that is given off ends bonded to Si111, and not as a free atom.", "HSE06": 1.22, "HISS": 1.52, "LC-ωPBE": 1.56, "r²SCAN": 1.18, "r²SCAN+rVV10": 1.15, "RPBE": 0.9}], "agreement": {"margin": 0.05, "all methods": {"on_each_member's_sign": {"agree": 2, "disagree": 0}, "on_each_pair's_order": {"agree": 1, "disagree": 0}}, "HISS against HSE06": {"on_each_member's_sign": {"agree": 2, "disagree": 0}, "on_each_pair's_order": {"agree": 1, "disagree": 0}, "mean_difference": 0.205, "mean_absolute_difference_as_percent_of_the_mean_size": 29.3, "mean_absolute_difference_in_changes_between_members_as_percent_of_their_mean_size": 18.3}, "LC-ωPBE against HSE06": {"on_each_member's_sign": {"agree": 2, "disagree": 0}, "on_each_pair's_order": {"agree": 1, "disagree": 0}, "mean_difference": 0.21, "mean_absolute_difference_as_percent_of_the_mean_size": 30.0, "mean_absolute_difference_in_changes_between_members_as_percent_of_their_mean_size": 25.0}, "r²SCAN against HSE06": {"on_each_member's_sign": {"agree": 2, "disagree": 0}, "on_each_pair's_order": {"agree": 1, "disagree": 0}, "mean_difference": -0.04, "mean_absolute_difference_as_percent_of_the_mean_size": 5.7, "mean_absolute_difference_in_changes_between_members_as_percent_of_their_mean_size": 0.0}, "r²SCAN+rVV10 against HSE06": {"on_each_member's_sign": {"agree": 2, "disagree": 0}, "on_each_pair's_order": {"agree": 1, "disagree": 0}, "mean_difference": -0.05, "mean_absolute_difference_as_percent_of_the_mean_size": 7.1, "mean_absolute_difference_in_changes_between_members_as_percent_of_their_mean_size": 3.8}, "RPBE against HSE06": {"on_each_member's_sign": {"agree": 2, "disagree": 0}, "on_each_pair's_order": {"agree": 1, "disagree": 0}, "mean_difference": -0.22, "mean_absolute_difference_as_percent_of_the_mean_size": 31.4, "mean_absolute_difference_in_changes_between_members_as_percent_of_their_mean_size": 19.2}}}]}